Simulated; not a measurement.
{"formula": "Ba3Pt2Zn", "space_group": "Pnma", "property": "Bader charges", "method": {"name": "r²SCAN, with Bader's analysis of the density", "program": "our DFT code", "known_error": "In our tests on over 100 crystals, our DFT code's and VASP's mean charges of an element differed by 0.01 e in the median, and by about 0.3 e at most, in perchlorates, where our DFT code's match a calculation with all the electrons."}, "notes": ["Sites are numbered by element in the order of the structure's list, and are given only where an element's atoms differ by 0.05 e or more.", "A Bader charge is not an oxidation state: in a salt it's usually smaller, and in an alloy it also counts how the atoms share the space.", "Our own script averages the atoms' charges, and gives any maximum of the density on a bond between two like atoms of a non-metal or metalloid to those atoms.", "Electrons between the atoms, as in an electride, count as an atom's unless the density has a maximum there.", "The values leave out spin–orbit coupling."], "structure": {"cell": {"a": 12.565, "b": 4.558, "c": 13.186}, "sites": [["Ba", "4c", 0.0682, 0.25, 0.1149], ["Ba", "4c", 0.1877, 0.25, 0.8038], ["Ba", "4c", 0.377, 0.25, 0.053], ["Pt", "4c", 0.307, 0.25, 0.4713], ["Pt", "4c", 0.4515, 0.25, 0.823], ["Zn", "4c", 0.1315, 0.25, 0.3631]], "relaxed_in": "r²SCAN", "starting_structure": "a calculated one from the Alexandria database"}, "values": {"mean_charges_e": {"Ba": 1.13, "Pt": -1.65, "Zn": -0.08}, "charges_of_unlike_sites_e": {"Ba1": 1.14, "Ba2": 1.09, "Ba3": 1.15, "Pt1": -1.74, "Pt2": -1.56}, "mean_basin_volumes_Å3": {"Ba": 30.6, "Pt": 38.3, "Zn": 20.3}}, "ground_state": {"method": "r²SCAN", "program": "our DFT code", "energy_above_hull_meV_per_atom": 26, "magnetic_order": "none"}, "run_times": {"this_property": ["Our DFT code, r²SCAN single point with Bader charges (24 atoms, 126 k-points): 31 s on 16 vCPUs (AMD EPYC)."]}}